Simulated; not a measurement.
{"formula": "Fe2MnGa", "space_group": "P4/mmm", "property": "plasma frequency and Fermi velocity", "method": {"name": "r²SCAN", "program": "The DFT code and BoltzTraP2 26.3.1", "known_error": "In our tests on 28 metals, its plasma frequencies missed the measured ones by 13% in the median and were mostly too high, most of all in the magnets Fe and FeSn, at 1.7 and 2.6 times the measured."}, "notes": ["BoltzTraP2 interpolated the bands from 360 irreducible k-points. The sums over the Fermi surface are at 300 K, without spin–orbit coupling. The plasma frequency is Drude's, unscreened. All electrons are taken to have one mean free path λ, which isn't calculated. Correlations that make electrons heavier are left out.", "These are the figures of the magnetic order that is given, and can change much with that order.", "The remaining notes are on the crystal's structure and ground state.", "r²SCAN puts the magnetic metals Cr, Fe and Co too low in energy beside many of their compounds, so one that has been made can seem unstable, most of all where that element is among its competing phases.", "r²SCAN can give a metal moments that are too large, or that the real one lacks, and can choose the wrong order."], "structure": {"cell": {"a": 3.588, "c": 3.919}, "sites": [["Fe", "2e", 0, 0.5, 0.5], ["Mn", "1a", 0, 0, 0], ["Ga", "1c", 0.5, 0.5, 0]], "relaxed_in": "r²SCAN", "starting_structure": "a calculated one from the Open Quantum Materials Database"}, "values": {"plasma_frequency_eV": 3.51, "rms_fermi_velocity_1e5_m_per_s": 3.13, "resistivity_times_mean_free_path_1e-16_ohm_m2": 15.3, "lowest_plasma_frequency_eV": 3.15, "highest_plasma_frequency_eV": 3.68, "resistivity_times_mean_free_path_along_best_axis_1e-16_ohm_m2": 14.8, "resistivity_times_mean_free_path_along_worst_axis_1e-16_ohm_m2": 16.3, "spin_polarisation_of_current_percent": 13}, "ground_state": {"method": "r²SCAN", "program": "dft", "energy_above_hull_meV_per_atom": 30, "magnetic_order": "ferromagnetic"}, "notes_on_the_results": {"notes": ["The plasma frequency is 3.68 eV in the ab plane and 3.15 along c, with a root mean square of 3.51.", "The resistivity times λ is 14.8 × 10⁻¹⁶ Ω m² in the ab plane and 16.3 along c, with a harmonic mean of 15.3.", "The mean plasma frequency is 2.64 eV for the majority spin and 2.32 eV for the minority spin, which add in squares. In these sums the two spins have 0.09 and 0.52 states per eV and atom, with root-mean-square velocities of 6.09 and 2.24 × 10⁵ m/s. With one relaxation time, the current's spin polarisation is 13%, in favour of the majority spin."]}, "run_times": {"this_property": ["r²SCAN single point with band energies (4 atoms, 4,056 k-points, bands at 135 k-points, spin-polarised): 24 s on 4 vCPUs (AMD EPYC).", "r²SCAN single point with band energies, 2 runs (4 atoms, 4,056 k-points, spin-polarised): 7 s (bands at 320 k-points) and 12 s (bands at 360 k-points) on 16 vCPUs (AMD EPYC).", "BoltzTraP2, band interpolation and Boltzmann transport, 2 runs (4 atoms, 8 bands): 12 s (360 irreducible k-points) and 13 s (135 irreducible k-points) on 4 vCPUs (Intel Xeon).", "Together these used 8.3 vCPU-minutes."]}}